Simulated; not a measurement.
{"film": "amorphous In–Zn oxide (In:Zn = 1:5)", "defect": "one added H", "method": "Plane-wave PAW DFT in VASP 6.6.1, with the potentials In_d, Ga_d_GW, Zn, O and H, at 450 eV, in a periodic amorphous cell of about 72 metal atoms, made self-consistent at the one k-point (¼, ¼, ¼). Each run begins with a rough one in PBEsol, which in a charged cell gives a BRMIX warning, as it starts from neutral atoms. Every run is a single point at a structure that r²SCAN relaxed in our DFT code, in a cell that a learned potential had quenched. A defect's structure is a minimum from a search about one site. It needn't be the lowest there, nor its charge the stable one. The cell has one defect for about 100 O, and a uniform background cancels any charge. Its O are matched to the perfect film's by the least movement, which also names any vacant site, and a distance from the defect is from the nearest of that site and its H. r²SCAN and LAK are meta-GGAs, and HSE06 is a screened hybrid. A quadrupole coupling, as NMR sees it, is C_Q = eQV_zz/h, where V_zz is the largest principal value in size of the electric field gradient at the nucleus, with the atoms at rest and no spin. η is that tensor's asymmetry, from 0 to 1, and near 1 the sign of C_Q means little. Q is 2.85783 for ²H, −25.58 for ¹⁷O, 772 for ¹¹⁵In, 107 for ⁷¹Ga and 122 for ⁶⁷Zn, in mb (Pyykkö, Mol. Phys. 116, 1328, 2018), the last good to 8%. The cores are frozen, so their polarisation is left out. The atoms described are any H, any hydroxyl's O, the nearest metal to any H on metal and, where electrons are trapped, the nearby metal or pair of metals whose spheres gain most s electrons in r²SCAN. Beside an H, those must also match the metals that hold the electrons in our DFT code. If that leaves no O or no metal, the most changed one is added, which is that within 4 Å whose 1s level the defect moves most, up or down. In, Ga and Zn count as bonded to O within 2.65, 2.35 and 2.5 Å, and to H within 2.45, 2.2 and 2.25, and H to O within 1.3.", "film's_making": "The film is modelled by 6 cubic, periodic and stoichiometric cells of 150 atoms, with no surface and no hydrogen of their own. A learned potential cooled each from a melt, at 30 K/ps from 1,900 to 700 K, at no pressure. Most compositions were cooled more slowly, but those like this one then tend to crystallise. 2 more of this film's cells were dropped for beginning to crystallise. r²SCAN relaxed the cells to zero pressure, though a cube keeps a shear stress of about 1 GPa, and aged them: it put a vacancy (neutral, and +2) or a proton at each O, or a hydride beside each metal atom, relaxed, undid that and relaxed again, and kept any form that was over 0.04 eV lower with no O–O or metal–metal bond. A wider search can still find lower ones. A sputtered or ALD film isn't made so, and its structure may differ.", "known_errors": "Against PySCF's r²SCAN with all electrons in 11 small molecules, the gradients at In, Ga and Zn were on average 10 to 12% too small with the usual potentials, and 2 to 4% with semicore ones, which free the next s and p shells. With either they were about 4% too small at O, and 3% too large at H. In four cells of amorphous InGaZnO₄, semicore potentials raised In's by 10%, Ga's by 9% and Zn's by 4%. No value here is corrected for that. In five defects' cells with the usual potentials, a cutoff of 600 eV or four k-points moved an element's in r²SCAN by under 1% on average. No larger cell was tried, and no second code has repeated a film.", "lab_check": "Against seven measured couplings of Zn, Ga and O in crystalline oxides and hydroxides, r²SCAN's median miss was 20%, which misses our bar of 15%, LAK's 20% and HSE06's 18%. r²SCAN's were 20 to 26% too small at three Ga, 43% at the one Zn, and up to 17% too large at three O. With semicore potentials, which we tried afterwards, its median miss was 18%. We found none at In or H, or in a film.", "series": "Quadrupole couplings: added H atoms in amorphous In–Zn oxide (In:Zn = 1:5)", "cell": {"name": "cell 6, site 120", "atoms_with_no_defect": "In12 Zn60 O78", "side_Å": 12.22, "film's_density_g/cm³": 5.92}, "charge": "+1", "hydrogen_is": "a hydroxyl", "atoms_within_4_Å_of_the_defect_or_described_below,_by_their_numbers_in_this_cell,_xyz_in_Å": "H 150: 0.00 0.00 0.00; O 87: -0.91 -0.40 -0.05; O 120: 1.54 0.57 0.30; Zn 65: -0.46 -1.36 1.76; Zn 53: 1.51 0.48 -1.77; Zn 42: 0.79 2.36 0.11; Zn 18: -1.18 -1.61 -1.57; O 122: -1.00 2.43 0.96; Zn 67: -2.63 0.98 0.24; Zn 41: 1.72 0.57 2.31; O 111: -0.05 0.02 3.10; O 80: 0.80 2.32 -1.97; O 101: 1.12 -2.47 1.77; Zn 56: -1.24 1.57 2.73; O 107: 0.36 -2.90 -1.76; Zn 48: -1.18 2.60 -2.03; O 89: 1.09 -0.50 -3.39; O 132: -3.62 -0.73 -0.30; Zn 38: 3.66 0.68 0.13; O 106: -2.12 -2.24 2.10; O 116: -3.08 0.94 2.20; Zn 32: -3.07 -2.47 0.40; O 90: 3.47 0.57 -1.85", "nuclei": [{"nucleus": "²H of atom 150", "is": "a hydroxyl's H", "neighbours_(and_how_many_O_each_metal_has)": "nearest O at 0.993 and 1.67 Å; its O has Zn at 1.97 Å (4 O), Zn at 2.09 Å (4 O), Zn at 2.22 Å (5 O)", "C_Q_MHz": {"r²SCAN": 0.208, "LAK": 0.206, "HSE06": 0.209}, "η": {"r²SCAN": 0.06, "LAK": 0.06, "HSE06": 0.06}}, {"nucleus": "¹⁷O of atom 87", "is": "a hydroxyl's O", "neighbours_(and_how_many_O_each_metal_has)": "Zn at 1.97 Å (4 O), Zn at 2.09 Å (4 O), Zn at 2.22 Å (5 O); H at 0.993 Å", "from_the_defect_Å": 0.99, "in_the_perfect_film": "Zn at 1.92 Å (4 O), Zn at 2.01 Å (4 O), Zn at 2.07 Å (4 O), Zn at 2.12 Å (5 O)", "moved_from_there_Å": 0.48, "in_the_perfect_film_in_r²SCAN": {"C_Q_MHz": -2.07, "η": 0.97}, "C_Q_MHz": {"r²SCAN": -3.9, "LAK": -4.15, "HSE06": -4.0}, "η": {"r²SCAN": 0.5, "LAK": 0.44, "HSE06": 0.49}}, {"nucleus": "⁶⁷Zn of atom 41", "is": "the most changed metal within 4 Å", "neighbours": "O at 1.97, 2.01, 2.02 and 2.02 Å; nearest metal Zn at 2.93 Å", "from_the_defect_Å": 2.94, "in_the_perfect_film": "O at 1.96, 1.98, 2.00 and 2.01 Å; nearest metal Zn at 2.83 Å", "moved_from_there_Å": 0.17, "in_the_perfect_film_in_r²SCAN": {"C_Q_MHz": 14.2, "η": 0.52}, "C_Q_MHz": {"r²SCAN": 11.7, "LAK": 12.0, "HSE06": 11.9}, "η": {"r²SCAN": 0.79, "LAK": 0.79, "HSE06": 0.81}}], "other_atoms_within_4_Å": {"columns": "the atom (and its neighbours), its distance from the defect in Å, C_Q in MHz in the perfect film in r²SCAN, the same here in r²SCAN, LAK and HSE06, and η here in r²SCAN", "rows": ["O 120 (Zn4) 1.67 2.33 2.87 2.81 2.90 0.86", "Zn 65 (4 O) 2.27 -12.8 16.1 16.5 16.6 0.96", "Zn 53 (4 O) 2.38 -15.8 21.2 21.5 21.6 0.28", "Zn 42 (4 O) 2.49 19.9 22.9 23.2 23.2 0.81", "Zn 18 (4 O) 2.54 25.5 19.9 20.4 20.0 0.48", "O 122 (InZn3) 2.79 -1.59 -1.80 -1.70 -1.87 0.41", "Zn 67 (5 O) 2.81 5.5 16.4 17.0 16.9 0.30", "O 111 (Zn4) 3.10 2.72 -1.88 -1.81 -1.90 0.95", "O 80 (Zn4) 3.15 -3.26 -2.86 -2.77 2.93 0.97", "O 101 (InZn3) 3.24 -3.05 -2.76 -2.63 -2.90 0.52", "Zn 56 (4 O) 3.38 14.7 13.9 14.3 14.2 0.86", "O 107 (InZn3) 3.42 2.27 2.35 2.14 2.47 0.60", "Zn 48 (4 O) 3.51 35.9 37.9 38.7 38.2 0.51", "O 89 (Zn4) 3.60 1.39 -1.38 -1.30 -1.41 0.38", "O 132 (InZn2) 3.70 3.03 3.29 3.12 3.41 0.58", "Zn 38 (5 O, was 4 O) 3.73 18.9 -23.5 -24.0 -24.6 0.51", "O 106 (InZn3) 3.73 2.52 2.47 2.36 2.56 0.48", "O 116 (Zn4) 3.90 -2.23 -2.16 -2.01 -2.27 0.80", "Zn 32 (4 O) 3.96 20.9 23.0 23.4 23.4 0.14", "O 90 (Zn4) 3.97 -4.28 -3.03 -2.99 -3.06 0.71"]}, "run_times": ["r²SCAN ground state, with core levels and field gradients, in VASP, 2 runs (150 to 151 atoms): 412 to 516 s each on 16 vCPUs (AMD EPYC).", "LAK ground state, with core levels and field gradients, in VASP (151 atoms): 535 s on 16 vCPUs (AMD EPYC).", "HSE06 ground state, with core levels and field gradients, in VASP (151 atoms): 2,003 s on 16 vCPUs (Intel Xeon)."]}